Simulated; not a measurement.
{"series": "Loss of SiMe3 from Si(SiMe3)Z3 as a radical, in the gas", "what_changes": "the ligand Z, which stays", "about": "These values are gathered from the members' own records, and the series may have further members that aren't given here. A pair of members is compared in the methods that have both. The methods disagree on it if two put it in opposite orders, each by more than any stated margin, and it's otherwise too close to tell if one is within that margin. Signs are counted likewise. A percentage is null where the mean size is within the margin. Agreement between methods doesn't show that they're right.", "quantities": [{"quantity": "the reaction's enthalpy at 298 K, in kJ/mol", "methods_and_checks": ["Single points, in Gaussian bases, on PBE0-D3(BJ) structures, with shared vibrational and spin–orbit terms. CCSD(T) is in a triple-zeta basis, with MP2's correction to quadruple zeta. A member may never have been made. The check that follows covers only the members that are marked as within it. On 36 measured main-group bond enthalpies (nearly all to H, halogens or alkyls, and none of them to Ga or In), ωB97M-V is off by a mean of 10 kJ/mol (3.1%), and passes the marks that were set beforehand."], "members": [{"member": "SiH3(SiMe3) (Z = H)", "note": "It's within the check.", "ωB97M-V": 333.3, "PBE0-D3(BJ)": 317.0, "r²SCAN-D4": 303.3, "ωB97M(2)": 329.4, "CCSD(T)": 325.8}, {"member": "SiMe3(SiMe3) (Z = Me)", "note": "It's within the check.", "ωB97M-V": 338.4, "PBE0-D3(BJ)": 318.0, "r²SCAN-D4": 303.2, "ωB97M(2)": 333.2, "CCSD(T)": 331.1}, {"member": "Si(SiMe3)4 (Z = SiMe3, trimethylsilyl)", "note": "It's within the check.", "ωB97M-V": 333.3, "PBE0-D3(BJ)": 316.0, "r²SCAN-D4": 297.6, "ωB97M(2)": 329.2}, {"member": "Si(SiMe3)F3 (Z = F)", "note": "It's within the check.", "ωB97M-V": 371.3, "PBE0-D3(BJ)": 350.4, "r²SCAN-D4": 336.1, "ωB97M(2)": 363.2, "CCSD(T)": 362.2}, {"member": "Si(SiMe3)Cl3 (Z = Cl)", "note": "It's within the check.", "ωB97M-V": 354.7, "PBE0-D3(BJ)": 335.6, "r²SCAN-D4": 318.8, "ωB97M(2)": 351.5, "CCSD(T)": 347.8}, {"member": "Si(SiMe3)(NMe2)3 (Z = NMe2, dimethylamido)", "note": "It's within the check.", "ωB97M-V": 338.8, "PBE0-D3(BJ)": 315.5, "r²SCAN-D4": 296.8, "ωB97M(2)": 331.1, "CCSD(T)": 329.7}, {"member": "Si(SiMe3)(OMe)3 (Z = OMe, methoxo)", "note": "It's within the check.", "ωB97M-V": 350.5, "PBE0-D3(BJ)": 328.7, "r²SCAN-D4": 311.9, "ωB97M(2)": 343.6, "CCSD(T)": 343.0}], "agreement": {"margin": 4.0, "all methods": {"on_each_member's_sign": {"agree": 7, "disagree": 0}, "on_each_pair's_order": {"agree": 15, "disagree": 1, "too_close_to_tell": 5}}, "PBE0-D3(BJ) against ωB97M-V": {"on_each_member's_sign": {"agree": 7, "disagree": 0}, "on_each_pair's_order": {"agree": 15, "disagree": 0, "too_close_to_tell": 6}, "mean_difference": -19.9, "mean_absolute_difference_as_percent_of_the_mean_size": 5.7, "mean_absolute_difference_in_changes_between_members_as_percent_of_their_mean_size": 18.8}, "r²SCAN-D4 against ωB97M-V": {"on_each_member's_sign": {"agree": 7, "disagree": 0}, "on_each_pair's_order": {"agree": 16, "disagree": 1, "too_close_to_tell": 4}, "mean_difference": -36.1, "mean_absolute_difference_as_percent_of_the_mean_size": 10.4, "mean_absolute_difference_in_changes_between_members_as_percent_of_their_mean_size": 25.8}, "ωB97M(2) against ωB97M-V": {"on_each_member's_sign": {"agree": 7, "disagree": 0}, "on_each_pair's_order": {"agree": 15, "disagree": 0, "too_close_to_tell": 6}, "mean_difference": -5.59, "mean_absolute_difference_as_percent_of_the_mean_size": 1.6, "mean_absolute_difference_in_changes_between_members_as_percent_of_their_mean_size": 14.9}, "CCSD(T) against ωB97M-V": {"on_each_member's_sign": {"agree": 6, "disagree": 0}, "on_each_pair's_order": {"agree": 13, "disagree": 0, "too_close_to_tell": 2}, "mean_difference": -7.9, "mean_absolute_difference_as_percent_of_the_mean_size": 2.3, "mean_absolute_difference_in_changes_between_members_as_percent_of_their_mean_size": 6.5}}}, {"quantity": "the length of the bond that breaks, in Å", "methods_and_checks": ["Relaxed in PBE0-D3(BJ), in the DFT code. On 33 measured gas-phase bond lengths, PBE0-D3(BJ) is off by a mean of 0.009 Å (0.5%), and passes the marks that were set beforehand."], "members": [{"member": "SiH3(SiMe3) (Z = H)", "PBE0-D3(BJ)": 2.347}, {"member": "SiMe3(SiMe3) (Z = Me)", "PBE0-D3(BJ)": 2.349}, {"member": "Si(SiMe3)4 (Z = SiMe3, trimethylsilyl)", "PBE0-D3(BJ)": 2.345}, {"member": "Si(SiMe3)F3 (Z = F)", "PBE0-D3(BJ)": 2.338}, {"member": "Si(SiMe3)Cl3 (Z = Cl)", "PBE0-D3(BJ)": 2.339}, {"member": "Si(SiMe3)(NMe2)3 (Z = NMe2, dimethylamido)", "PBE0-D3(BJ)": 2.36}, {"member": "Si(SiMe3)(OMe)3 (Z = OMe, methoxo)", "PBE0-D3(BJ)": 2.343}]}]}